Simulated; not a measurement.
{"formula": "KClO4", "space_group": "F-43m", "property": "spin–orbit splittings at the band edges", "method": {"name": "r²SCAN with spin–orbit coupling", "program": "dft", "known_error": "In our tests on 11 semiconductors with no atom heavier than tellurium, r²SCAN's split-off energies were typically 5% under the measured ones (in Carrier and Wei, arXiv:cond-mat/0403409), while its gaps are usually too narrow, and its spin splittings have had only one test against measurement (Sakano et al., arXiv:1205.3005)."}, "notes": ["The bands, and so the gap, were made self-consistent with spin–orbit coupling, with no atom moved.", "The remaining notes are on the crystal's structure and ground state.", "A real form can lie above another if it is made at high pressure or temperature. DFT can also misrank two forms, as r²SCAN puts rutile above anatase, and hcp Co above bcc.", "The gap in r²SCAN is typically 20 to 30% too narrow, by our tests."], "structure": {"cell": {"a": 7.459}, "sites": [["K", "4a", 0, 0, 0], ["Cl", "4b", 0.5, 0.5, 0.5], ["O", "16e", 0.3877, 0.3877, 0.3877]], "relaxed_in": "r²SCAN", "starting_structure": "a calculated one from the Materials Project"}, "values": {"r²SCAN_gap_without_the_coupling_eV": 6.04, "r²SCAN_gap_with_the_coupling_eV": 6.04, "valence_top_at": "Γ", "conduction_bottom_at": "Γ", "valence_spin_splitting_meV": 0, "conduction_spin_splitting_meV": 0, "conduction_spin_splitting_coefficient_α_eV_Å": "under 0.05"}, "measured": ["Measured on KClO4 (Pnma): band gap 6.0 eV (approximate value)."], "ground_state": {"method": "r²SCAN", "program": "dft", "energy_above_hull_meV_per_atom": 86, "magnetic_order": "none"}, "notes_on_the_results": {"notes": ["Without the coupling, neither edge is a threefold level that lies clear of the other bands, so no split-off energy is given.", "Spins at the valence edge: the band's two branches lie within 1 meV of each other. At Γ the level is fourfold, or nearly, so no one linear coefficient describes it.", "Spins at the conduction edge: the band's two branches lie within 1 meV of each other. Near Γ they have no splitting that is linear in k, or one with a coefficient under 0.05 eV Å.", "The remaining notes are on the crystal's structure and ground state.", "Another structure of this formula, a measured one (COD 9011079) in space group Pnma, lies 58 meV per atom below the crystal."]}, "run_times": {"this_property": ["r²SCAN+SOC single point with band energies (6 atoms, 5×5×5 k-mesh, with a search for the band edges over many further k-points): 8 s on 16 vCPUs (Intel Xeon)."]}}